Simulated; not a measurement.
{"formula": "La3Mn4Sn4", "space_group": "Immm", "property": "surface energy and work function", "of": {"face": "(0 0 1)", "terminations": ["LaSn2, with La at 1.94 Å beneath it as cut", "La, with 2 Mn at 0.71 Å beneath it as cut"]}, "method": {"name": "r²SCAN on a slab", "program": "dft", "known_error": "In our r²SCAN tests on four faces of Fe and Ni, work functions were 0.25 to 1.0 eV too low, and Fe's mean surface energy matched measurement; other magnets' are untested."}, "notes": ["The slab was started in the crystal's magnetic order, and no other was tried at the face.", "The surface stress is rough: in our test on one face of a metal, it went from 0.8 to 1.9 N/m with the mesh and the thickness.", "The moments are sizes, for each element's outermost atoms, however deep those lie. Each is within a sphere whose radius is about 0.4 of its atom's shortest bond, so a change in that bond at the face changes the value by that alone.", "The cut breaks 14.1 La–Sn (3.34 to 3.39 Å), 11.2 La–Mn (3.81 Å), 5.6 Mn–Sn (2.80 Å) and 2.8 La–La (3.89 Å) bonds per nm², for the two new faces together.", "The slab's two sides differ, so its energy and stress are their means, and any pair of numbers is in the order of the terminations.", "The slab is bare and stoichiometric. A learned potential (PET-OMat) chose its cut and starting positions, from which r²SCAN relaxed it, with its middle held. A reconstruction may have been missed, and no other thickness was tried.", "The values leave out spin–orbit coupling.", "The remaining notes are on the crystal's structure and ground state.", "r²SCAN can give a metal moments that are too large, or that the real one lacks, and can choose the wrong order.", "r²SCAN's large moments on Mn made several metals' volumes over 5% too large in our tests."], "values": {"mean_surface_energy_J_per_m2": 1.13, "work_function_eV": [3.96, 2.96], "mean_tensile_surface_stress_averaged_over_directions_N_per_m": 1.1, "outer_atoms_move_out_from_slab_middle_A": [{"La": 0.06, "Sn": 0.01}, {"La": -0.06}], "moment_within_spheres_of_topmost_atoms_μB": [{"Mn": 4.14}, {"Mn": 4.06}], "their_moment_within_spheres_in_the_crystal_μB": [{"Mn": 4.05}, {"Mn": 4.05}]}, "structure": {"cell": {"a": 4.711, "b": 7.553, "c": 15.347}, "sites": [["La", "2a", 0, 0, 0], ["La", "4j", 0.5, 0, 0.3733], ["Mn", "8l", 0, 0.3156, 0.3273], ["Sn", "4h", 0, 0.1954, 0.5], ["Sn", "4i", 0, 0, 0.2177]], "relaxed_in": "r²SCAN", "starting_structure": "a calculated one from the Open Quantum Materials Database", "slab": {"atoms": 22, "thickness_A": 15.3, "surface_cell": {"a": 4.71, "b": 7.55, "gamma": 90.0}}}, "ground_state": {"method": "r²SCAN", "program": "dft", "energy_above_hull_meV_per_atom": 0, "magnetic_order": "antiferromagnetic"}, "notes_on_the_results": {"notes": ["Another cut of this face gives 1.15 J/m².", "Another cut of this face gives 1.1 J/m², as the mean of its two sides."]}, "run_times": {"this_property": ["The learned potential PET-OMat, first guess at the structure, which DFT may not use (11 atoms): 9 s on 4 vCPUs (Intel Xeon).", "The learned potential PET-OMat, screening and relaxations of candidate slabs, 3 runs (at most 96 atoms): from 33 s (1 face) to 3.4 min (13 faces) on 16 vCPUs, summing to 5.0 min.", "r²SCAN relaxation in a fixed cell, 5 runs (spin-polarised, cell with vacuum): from 1.8 min (22 atoms, 64 k-points, 5 steps) to 5.9 min (55 atoms, 15 k-points, 5 steps) on 16 vCPUs, summing to 20 min.", "r²SCAN single point, 10 runs (spin-polarised): from 1.9 min (11 atoms, 840 k-points) to 8.4 min (55 atoms, 32 k-points, cell with vacuum) on 16 vCPUs, summing to 51 min.", "Together these used 20 vCPU-hours.", "These runs were for 5 cuts of its faces together."]}}